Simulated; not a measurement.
{"formula": "Ag2PdO2", "space_group": "Immm", "property": "the band gap in LAK, TASK, mTASK or HLE17, semilocal stand-ins for a hybrid", "method": {"name": "a meta-GGA made for gaps, starting from the crystal as relaxed in r²SCAN", "program": "VASP 6.6.1", "settings": {"functional": "mTASK"}, "run_in": "mTASK", "in_general": "Each meta-GGA is self-consistent on the ground state's structure and magnetic order, without spin–orbit coupling. In our tests against measured gaps, mean errors for s–p semiconductors and wide-gap insulators were: TASK +0.1 and −0.5 eV, mTASK +0.4 and +0.5, LAK −0.2 and −2.4, HLE17 −0.3 and −1.7, and r²SCAN −0.6 and −2.5. All were low for oxides with empty d shells, and TASK averaged −0.7 in oxides and fluorides. VASP gives the levels, and our own scripts find the band edges. Any check in GPAW calls Libxc through a wrapper of our own for LAK and HLE17, and makes some of its PAW files afresh."}, "structure": {"cell": {"a": 3.01, "b": 4.554, "c": 9.938}, "sites": [["Ag", "4i", 0, 0, 0.3576], ["Pd", "2a", 0, 0, 0], ["O", "4j", 0.5, 0, 0.1392]], "relaxed_in": "r²SCAN", "starting_structure": "a measured one from the Crystallography Open Database"}, "values": {"band_gap_in_mTASK_in_eV": 0.6, "excess_of_the_least_direct_gap_over_the_band_gap_in_mTASK_in_eV": 0.92}, "notes_on_the_results": {"notes": ["Band gap in mTASK, by VASP, on the structure that r²SCAN gave: 0.60 eV, indirect, from the zone-boundary point k = (0.5, 0.5, 0.5) to Γ. The least direct gap is 1.52 eV, at Γ. Here k is in the reciprocal axes of the conventional cell.", "Band gap in r²SCAN itself, by our DFT code in the ground state: 0.26 eV, indirect, from the zone-boundary point k = (0.5, 0.5, 0.5) to Γ."]}, "run_times": {"this_calculation": ["VASP, mTASK ground state and band-edge search (5 atoms, 320 k-points): 2.0 min on 16 vCPUs (Intel Xeon)."]}}